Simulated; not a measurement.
{"formula": "Ba2As6O11", "space_group": "P1", "property": "electronic permittivity and Born charges", "method": {"name": "HSE06 perturbation theory, with the ions held, on the structure from r²SCAN", "program": "dft", "known_error": "In our tests of HSE06 on 19 crystals without moments, the electronic permittivity was typically 2% from the measured one, and at worst 35% too low."}, "notes": ["The indices and the reflectance, at normal incidence, hold well below the gap and above the vibrations, and the polarisability is by Clausius and Mossotti's relation. A single permittivity is a mean over directions, and the single index and the reflectance follow from the mean electronic permittivity. The principal indices are listed lowest first, and the birefringence is their spread.", "Tensors have x along a and y in the plane of a and b, and a Born tensor is that of the atom at its site's listed position, with a row for each direction of the field. An element's sites are numbered in the structure's order.", "The structure's stability wasn't tested in HSE06.", "The remaining notes are on the crystal's structure and ground state.", "The gap in r²SCAN is typically 20 to 30% too narrow, by our tests."], "values": {"electronic_permittivity": 3.52, "refractive_index": 1.88, "principal_refractive_indices": [1.789, 1.902, 1.936], "birefringence": 0.147, "reflectance_below_the_gap": 0.093, "electronic_polarisability_Å3_per_formula_unit": 35.0, "electronic_permittivity_tensor": [[3.68, 0.06, -0.03], [0.06, 3.67, -0.1], [-0.03, -0.1, 3.22]], "born_charges_e": [{"site": "Ba1", "mean": 2.83, "tensor": [[2.63, -0.07, 0.03], [-0.03, 2.71, 0.16], [0.05, -0.13, 3.16]]}, {"site": "Ba2", "mean": 2.79, "tensor": [[2.71, -0.08, 0], [-0.02, 2.81, 0.05], [0.03, -0.12, 2.85]]}, {"site": "As1", "mean": 2.58, "tensor": [[2.31, 0.24, -0.06], [0.35, 3.32, 0.16], [-0.55, 0.45, 2.12]]}, {"site": "As2", "mean": 2.61, "tensor": [[2.46, 0.21, -0.24], [0.86, 2.83, 0.09], [-0.04, 0.14, 2.54]]}, {"site": "As3", "mean": 2.68, "tensor": [[3.18, 0.22, 0.03], [-0.38, 2.87, -0.7], [0.1, -0.49, 2.0]]}, {"site": "As4", "mean": 2.86, "tensor": [[3.69, 0.36, 0.06], [0.51, 3.12, -0.16], [0.18, -0.34, 1.76]]}, {"site": "As5", "mean": 2.88, "tensor": [[3.42, 0.34, 0.06], [0.45, 3.24, 0.16], [0.12, -0.21, 1.98]]}, {"site": "As6", "mean": 2.82, "tensor": [[3.29, 0.25, 0.19], [-0.24, 3.15, -0.79], [0.09, -0.49, 2.03]]}, {"site": "O1", "mean": -1.99, "tensor": [[-1.62, -0.16, -0.43], [-0.58, -2.21, -1.07], [-0.49, -0.51, -2.15]]}, {"site": "O2", "mean": -1.85, "tensor": [[-2.21, -0.13, -0.82], [-0.86, -1.52, -0.44], [-0.95, 0.06, -1.82]]}, {"site": "O3", "mean": -2.04, "tensor": [[-2.91, 1.08, -0.64], [1.09, -1.79, 0.06], [-0.5, 0.06, -1.4]]}, {"site": "O4", "mean": -2.03, "tensor": [[-2.87, 0.97, -0.7], [0.95, -1.84, 0.18], [-0.53, 0.12, -1.39]]}, {"site": "O5", "mean": -2.0, "tensor": [[-2.14, 0.96, 0.44], [0.91, -1.88, -0.39], [1.21, -1.11, -1.98]]}, {"site": "O6", "mean": -1.85, "tensor": [[-1.59, -0.12, -0.04], [-0.18, -1.83, 0.81], [-0.1, 0.43, -2.12]]}, {"site": "O7", "mean": -2.08, "tensor": [[-1.3, -0.64, 0.43], [-0.11, -3.73, 0.32], [0.21, 0.8, -1.21]]}, {"site": "O8", "mean": -2.12, "tensor": [[-3.04, -1.24, 0.53], [-1.13, -1.77, 0.19], [0.37, 0.13, -1.55]]}, {"site": "O9", "mean": -2.17, "tensor": [[-3.11, -1.17, 0.62], [-1.07, -1.97, 0.17], [0.42, 0.1, -1.42]]}, {"site": "O10", "mean": -2.09, "tensor": [[-1.42, -0.86, 0.45], [-0.33, -3.67, 0.4], [0.3, 0.6, -1.19]]}, {"site": "O11", "mean": -1.84, "tensor": [[-1.48, -0.16, 0.1], [-0.19, -1.83, 0.8], [0.07, 0.5, -2.21]]}]}, "structure": {"cell": {"a": 5.278, "b": 7.129, "c": 9.105, "alpha": 71.04, "beta": 86.42, "gamma": 82.83}, "sites": [["Ba", "1a", 0, 0, 0], ["Ba", "1a", 0.4692, 0.6168, 0.8624], ["As", "1a", 0.0404, 0.897, 0.5439], ["As", "1a", 0.4887, 0.7026, 0.3467], ["As", "1a", 0.499, 0.1804, 0.2658], ["As", "1a", 0.507, 0.166, 0.7059], ["As", "1a", 0.969, 0.4379, 0.1805], ["As", "1a", 0.9818, 0.4286, 0.6164], ["O", "1a", 0.1142, 0.9579, 0.7], ["O", "1a", 0.2365, 0.71, 0.2395], ["O", "1a", 0.2379, 0.2655, 0.1332], ["O", "1a", 0.2361, 0.3325, 0.7545], ["O", "1a", 0.3532, 0.7672, 0.5164], ["O", "1a", 0.5249, 0.9853, 0.881], ["O", "1a", 0.597, 0.9484, 0.2354], ["O", "1a", 0.7231, 0.3052, 0.1222], ["O", "1a", 0.7378, 0.3207, 0.753], ["O", "1a", 0.9052, 0.6612, 0.6535], ["O", "1a", 0.964, 0.62, 0.0066]], "relaxed_in": "r²SCAN", "starting_structure": "a calculated one from the Alexandria database"}, "ground_state": {"method": "r²SCAN", "program": "dft", "energy_above_hull_meV_per_atom": 0, "magnetic_order": "none"}, "run_times": {"this_property": ["HSE06 single point (19 atoms, 8 k-points): 26 s on 16 vCPUs (Intel Xeon).", "HSE06 DFPT permittivity and Born charges with their ground state (19 atoms, 8 k-points, further k-points of its own for the field's response): 2.7 min on 16 vCPUs (Intel Xeon).", "Together these used 51 vCPU-minutes."]}}